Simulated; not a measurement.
{"formula": "CaB2C2", "space_group": "I4/mcm", "property": "point defect", "of": {"defect": "Be on B's site"}, "method": {"name": "r²SCAN supercell at one k-point, searched from several starting structures in PBEsol, corrected for its size, and set against HSE06's band edges", "program": "VASP 6.6.1, with our DFT code for the band edges and the permittivity, and pydefect 0.10.1 for the correction", "known_error": "Twenty-four acceptors' levels were 0.26 eV from measured ones on average, and mostly too deep; formation energies were 0.5 eV off for Schottky and Frenkel pairs, nearly all in halides, and a like calculation of neutral oxygen vacancies was 0.8 eV off."}, "notes": ["Charges from +1 to −1 were calculated, in a supercell of 80 atoms whose images lie 10.6 Å apart. There, at one mean-value k-point, away from Γ, VASP relaxed seven defect structures with PBEsol, and then, with r²SCAN, the best at each charge that the defect held. A relaxation stops, often at its first step in the second functional, once it is predicted to gain under 4 meV more in the first or 8 meV in the second, and that gain is counted. One that runs out of steps may have up to 50 meV left. The size correction (after Kumagai and Oba) uses a static permittivity of 16 to 20 by axis.", "Only the nearest neighbours are listed, so longer bonds may be left out."], "caution": "Some of these results are doubtful; see the notes after them.", "values": {"host_band_gap_eV": 1.0, "stable_charges": [0, -1], "further_charges_may_be_stable": true, "transition_levels": [{"charges": "0/-1", "above_valence_band_eV": null, "below_conduction_band_eV": null}], "formation_energy_with_fermi_level_at_valence_band_top_eV": {"0": null, "-1": 2.2}, "formation_energy_with_fermi_level_in_mid_gap_eV": 1.7, "growth_for_these_energies": {"favours_the_defect": "most", "chemical_potentials_from_elements_at_0_K_eV": {"Be": -0.2, "B": -0.61}, "in_equilibrium_with": ["elemental Ca", "solid Ca₂C₃ from our own calculations", "solid Be₂C from the Materials Project"]}}, "structure": {"cell": {"a": 5.346, "c": 7.391}, "sites": [["Ca", "4a", 0, 0, 0.25], ["B", "8h", 0.1385, 0.6385, 0], ["C", "8h", 0.3404, 0.8404, 0]], "relaxed_in": "r²SCAN", "starting_structure": "a calculated one from the Materials Project"}, "ground_state": {"method": "r²SCAN", "program": "our DFT code", "energy_above_hull_meV_per_atom": 0, "magnetic_order": "none"}, "notes_on_the_results": {"notes": ["Aligned by the mean electrostatic potential, HSE06's valence-band top lies 0.26 eV below r²SCAN's, and its conduction-band bottom 0.05 eV above r²SCAN's, whose gap is 0.68 eV with the supercell's settings. Unless it is said below, a deep level stays put while those edges move, so its depth changes by that edge's shift.", "The level (0/−1) isn't settled: at a charge of 0, the search for a trapped hole found only one that has at most a quarter of its orbital on any one atom, and whose depth this method can't give. Such a carrier can still be a small polaron that one atom shares with its neighbours. By r²SCAN or r²SCAN+rVV10, with the self-interaction taken out, most that we examined had over two thirds of their orbital on seven atoms. It isn't known whether the defect can turn positive.", "At a charge of −1, it has 3 C at 1.67 to 1.70 Å and 1 B at 2.01 Å, where B had 3 C at 1.53 to 1.60 Å and 1 B at 2.09 Å.", "These further numbers aren't settled. A state at a charge of 0 isn't counted, since a carrier might trap itself more deeply. If it is counted, then by r²SCAN's own states, at +1, 0 and −1, (0/−1) lies 0.43 eV above the valence-band top. At a charge of 0 the search for a trapped hole found one that is bound by 0.40 eV, but only 19% of it lies on its leading atom. The distortion that traps the hole costs 0.22 eV, so that its light would peak at 0.38 eV.", "These numbers aren't settled, and are only for information. With the Fermi level at the valence-band top, the formation energy came out at 2.27 eV at a charge of +1 and 2.17 eV or less at 0. A bound isn't a run's energy, but that of the next charge with a weakly bound carrier added.", "The remaining notes are on the crystal's structure and ground state.", "At its size, the gap in r²SCAN is typically 20 to 40% too narrow, by our tests, and can be under half the real one."]}, "run_times": {"this_property": ["Our DFT code, r²SCAN single point (10 atoms, 5×5×5 k-mesh): 6 s on 4 vCPUs (AMD EPYC).", "Our DFT code, HSE06 single point with band energies (10 atoms, 5×5×5 k-mesh, bands at 6 k-points): 40 s on 16 vCPUs (AMD EPYC).", "Our DFT code, r²SCAN single point with band energies (10 atoms, 6×6×6 k-mesh, bands at 4 k-points): 8 s on 4 vCPUs (AMD EPYC).", "Our DFT code, r²SCAN DFPT Γ-point phonons, permittivity and Born charges with their ground state (10 atoms, 192 k-points, 9×9×9 k-mesh for the density and further k-points of its own for the field's response): 22 s on 16 vCPUs (AMD EPYC).", "pydefect, finite-size charge corrections, 13 runs: 2 to 3 s each on 4 vCPUs (AMD EPYC), summing to 31 s.", "Its runs, timed or not, include those on the perfect crystal, and any on an element, but not those behind its hull of competing phases."]}}